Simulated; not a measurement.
{"formula": "TaVPdAu", "space_group": "P4mm", "property": "relaxed structure and formation energy", "method": {"name": "r²SCAN", "program": "our DFT code", "known_error": "On magnetic metals in our tests, it missed measured formation enthalpies by 0.08 eV per atom and volumes by 2% on average. Its competing phases and elements may have used any of our builds. Put on one zero, their energies agreed within 0.13 meV per atom in nine of ten, but about one magnetic run in fifty ended in another state."}, "notes": ["A learned potential took the relaxation's first steps, and DFT finished it. No distortion of lower symmetry was looked for, except any that an order of spins or orbitals brings, so the crystal may be unstable against one.", "The values with spin–orbit coupling rest on a further run, with no atom moved and the spins started along c. All the others leave it out. In our tests on six compounds, our DFT code and VASP differed by 0.01 eV per atom on average in the coupling's effect on the formation energy.", "The hull is built from a list of measured and predicted phases of these elements, in the same method. Most of those were relaxed by a learned potential and then loosely by DFT, which in a few left the potential's cell as it was.", "In our tests the cohesive energies of 22 transition metals missed by 0.4 eV per atom on average, and a compound carries its elements' errors in proportion.", "The states at the Fermi level are averaged over about 0.1 eV.", "Our list of phases has no other structure of this formula, so none was compared.", "r²SCAN can give a metal moments that are too large, or that the real one lacks, and can choose the wrong order."], "caution": "Some of these results are doubtful; see the notes after them.", "structure": {"cell": {"a": 3.277, "c": 5.987}, "sites": [["Ta", "1a", 0, 0, 0], ["V", "1b", 0.5, 0.5, 0.2587], ["Pd", "1b", 0.5, 0.5, 0.7642], ["Au", "1a", 0, 0, 0.4959]], "relaxed_in": "r²SCAN", "before_relaxation": {"source": "a calculated one from the Alexandria database", "space_group": "P4mm", "cell": {"a": 3.286, "c": 6.029}, "sites": [["Ta", "1a", 0, 0, 0], ["V", "1b", 0.5, 0.5, 0.2564], ["Pd", "1b", 0.5, 0.5, 0.761], ["Au", "1a", 0, 0, 0.4896]]}}, "values": {"formation_energy_eV_per_atom": -0.242, "energy_above_hull_meV_per_atom": 28, "cohesive_energy_eV_per_atom": 5.28, "band_gap_eV": 0.0, "states_at_fermi_level_per_eV_per_atom": 0.4, "unenhanced_sommerfeld_coefficient_mJ_per_K2_per_mol_of_atoms": 0.95, "density_g_per_cm3": 13.82, "volume_Å3_per_atom": 16.08, "magnetic_order": "antiferromagnetic", "kind_of_order_is_decided_in_this_method": true, "net_moment_μB_per_formula_unit": 0.0, "formation_energy_with_spin_orbit_eV_per_atom": -0.257, "band_gap_with_spin_orbit_eV": 0.0, "states_at_fermi_level_with_spin_orbit_per_eV_per_atom": 0.43, "dimensions_of_bonding": 3, "is_polar": true, "nearest_neighbours_Å": {"Ta–Pd": 2.71, "V–Au": 2.72}, "neighbours": {"Ta": "4 Pd at 2.71 Å, 4 V at 2.79 Å, 2 Au at 2.97 and 3.02 Å and 4 Ta at 3.28 Å", "V": "4 Au at 2.72 Å, 4 Ta at 2.79 Å, 2 Pd at 2.96 and 3.03 Å and 4 V at 3.28 Å", "Pd": "4 Ta at 2.71 Å, 4 Au at 2.82 Å and 2 V at 2.96 and 3.03 Å", "Au": "4 V at 2.72 Å, 4 Pd at 2.82 Å and 2 Ta at 2.97 and 3.02 Å"}, "shortest_distances_of_other_pairs_Å": {"Pd–Pd": 3.28, "Au–Au": 3.28}, "lowest_mixture_of_other_formulas": [{"formula": "VAu2", "space_group": "Immm", "share_of_atoms": 0.25, "formation_energy_eV_per_atom": -0.168, "structure_is_from": "the Materials Project"}, {"formula": "TaPd2", "space_group": "Immm", "share_of_atoms": 0.25, "formation_energy_eV_per_atom": -0.456, "structure_is_from": "the Materials Project"}, {"formula": "TaV2", "space_group": "P6_3/mmc", "share_of_atoms": 0.25, "formation_energy_eV_per_atom": -0.136, "structure_is_by_analogy": true}, {"formula": "TaPdAu", "space_group": "Imm2", "share_of_atoms": 0.25, "formation_energy_eV_per_atom": -0.322, "structure_is_from": "Alexandria"}], "energy_above_that_mixture_meV_per_atom": 28}, "notes_on_the_results": {"notes": ["The formation energy is relative to bcc Ta, bcc V, fcc Pd (ferromagnetic in r²SCAN, unlike the real metal; the moments lower that metal by about 10 meV per Pd atom) and fcc Au.", "The TaV₂ in the mixture lies 15 meV per atom below a measured form, which is in space group Fd-3m (COD 1527465).", "A non-collinear magnetic order, of which none was calculated, is likely to be lower.", "In its magnetic order, a distortion strains the crystal by up to 1.1% and shifts atoms by up to 0.02 Å, which is averaged out in the structure that is given."]}, "run_times": {"relaxation_and_ground_state": ["The learned potential PET-OMat, first guess at the structure, which DFT may not use (4 atoms): 11 s on 4 vCPUs (AMD EPYC).", "Our DFT code, r²SCAN single point, 10 runs: from 8 s (4 atoms, 150 k-points, spin-polarised) to 58 s (8 atoms, 256 k-points, spin-polarised, light settings) on 4 vCPUs, summing to 4.7 min.", "Our DFT code, r²SCAN single point, 5 runs (spin-polarised): from 12 s (16 atoms, 128 k-points, light settings) to 94 s (16 atoms, 864 k-points) on 16 vCPUs (AMD EPYC), summing to 2.9 min.", "Our DFT code, r²SCAN relaxation (4 atoms, 576 k-points, spin-polarised, 6 steps): 43 s on 4 vCPUs (Intel Xeon).", "Our DFT code, r²SCAN relaxation, 4 runs (spin-polarised): from 20 s (4 atoms, 3,200 k-points, 4 steps) to 42 s (16 atoms, 180 k-points, 6 steps) on 16 vCPUs (AMD EPYC), summing to 1.9 min.", "Our DFT code, r²SCAN single point with band energies (16 atoms, 864 k-points, bands at 163 k-points, spin-polarised): 1.9 min on 16 vCPUs (AMD EPYC).", "Our DFT code, r²SCAN single point with density of states (16 atoms, 96 k-points, 768-point k-mesh for the density of states, spin-polarised): 46 s on 16 vCPUs (AMD EPYC).", "Our DFT code, r²SCAN+SOC single point with density of states (16 atoms, 96 k-points, 768-point k-mesh for the density of states): 82 s on 16 vCPUs (AMD EPYC).", "Together these used 2.8 vCPU-hours."]}}